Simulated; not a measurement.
{"formula": "BaAgBi2", "space_group": "P4/nmm", "property": "optical response and colour of a metal", "method": {"name": "r²SCAN+rVV10", "program": "dft", "known_error": "In our tests on 21 metals, its reflectance near 633 nm missed the measured one by 4 percentage points in the median, but by 19 to 28 in copper, TiN and AuAl₂, and in an earlier test by 38 in VN."}, "notes": ["The spectrum is that of independent particles, without local fields or spin–orbit coupling. The free electrons' damping isn't calculated, but taken as 0.1 eV. The transitions between bands are smeared by 0.1 eV, and their lifetimes, which would smooth peaks and dips, are left out.", "A reflectance is a flat surface's at normal incidence, and the colour is that of its mirror reflection in daylight. They and ε are means over polarisations. The film is free-standing and has that mean ε, and the sunlight is AM1.5G. The sphere is far smaller than the wavelength, and a value for a range is a mean over photon energy. The dip is the lowest clear local minimum from 390 to 750 nm, and its place is only rough.", "r²SCAN+rVV10 puts the filled d bands of Ag too high, so any transitions from them begin too low, in a true metal by some tenths of an eV.", "The lowest plasmon is taken as the first energy at which ε₁ rises through zero with an ε₂ under 2, or under 5 if that zero is sharp. The strongest peak of energy loss can lie far higher."], "structure": {"origin_choice": 2, "cell": {"a": 4.754, "c": 11.332}, "sites": [["Ba", "2c", 0.25, 0.25, 0.2472], ["Ag", "2a", 0.75, 0.25, 0], ["Bi", "2b", 0.75, 0.25, 0.5], ["Bi", "2c", 0.25, 0.25, 0.8552]], "relaxed_in": "r²SCAN+rVV10", "starting_structure": "a calculated one from the Alexandria database"}, "values": {"unscreened_plasma_energy_of_free_electrons_eV": 4.18, "least_unscreened_plasma_energy_over_polarisations_eV": 1.87, "polarisation_of_plasmon_and_onset": "across c", "lowest_plasmon_eV": 2.13, "interband_onset_eV": null, "width_of_clear_window_above_plasmon_eV": 0.0, "reflectance_percent": {"450 nm": 33, "550 nm": 17, "633 nm": 50, "650 nm": 56}, "permittivity_at_633_nm": {"ε1": 0.4, "ε2": 3.2}, "dip_in_reflectance": {"wavelength_nm": 550, "reflectance_percent": 17}, "interband_ε2": {"0.5 eV": 56, "0.75 eV": 20, "1 eV": 5.6, "1.25 eV": 3.5, "1.5 eV": 3.1, "2 eV": 3.0, "3 eV": 13, "5 eV": 5.9}, "colour_CIELAB": {"L*": 57, "a*": 29, "b*": -12, "C*": 31}, "sunlight_absorbed_by_an_opaque_piece_percent": 44, "daylight_through_a_10_nm_film_percent": 68, "width_of_hyperbolic_range_eV": 0.43, "absorption_of_a_small_sphere_in_water_um2_per_um3": {"400 to 700 nm": 22, "700 to 1350 nm": 7.2}, "mean_interband_ε2_from_800_to_2500_nm": 14}, "ground_state": {"method": "r²SCAN+rVV10", "program": "dft", "energy_above_hull_meV_per_atom": 80, "magnetic_order": "none"}, "notes_on_the_results": {"notes": ["The free electrons' plasma energy is 4.18 eV (4.9 across c and 1.9 along c). The plasmon is given for light polarised across c, where the crystal conducts best. With the transitions between bands, the lowest plasmon lies at 2.13 eV, where that polarisation's ε₁ rises through zero and ε₂, with the free electrons' part, is 2.2. With such a loss a zero counts only if its width is under a fifth of its energy, and this one's width is 0.29 eV, which depends on the assumed damping. By axis, the lowest plasmons are: 2.13 eV across c and none under 8 eV (a zero at 0.40 eV is too damped) along c.", "Up to 8 eV, the mean ε₂ of the transitions between bands has a local peak of 15 at 3.1 eV. For light polarised across c, the ε₂ of the transitions between bands is already over 1 at 0.3 eV, the lowest energy that is looked at, so no onset is given. It is over 1 at the plasmon, so no clear window, in which it would stay under 1, opens there.", "At 633 nm, by axis, ε is −2.8 + 1.9i across c and 6.8 + 5.9i along c. Depending on the polarisation, it reflects 61% across c and 28% along c, a contrast of 33 points.", "Between 0.5 and 5 eV, a small sphere of it in water absorbs with its most prominent peak at 1.92 eV, where its cross-section for each volume is 77 μm² per μm³ and ε is −3.5 + 1.9i for the polarisation that absorbs most. The sphere's plasmon needs ε₁ near −3.5 and a small ε₂.", "From 1.57 eV to 2.00 eV the crystal is hyperbolic: ε₁ is negative for one polarisation and positive for another, and in both larger in size than ε₂. The loss matters least at 1.76 eV, where ε is −6.7 + 1.9i across c and 6.9 + 4.8i along c. Its lower end is set by the positive ε₁, and just beyond it ε is 4.7 + 4.8i along c. Its upper end is set by the negative ε₁, and just beyond it ε is −1.9 + 1.9i across c."]}, "run_times": {"this_property": ["r²SCAN+rVV10 single point with independent-particle optics (8 atoms, 256 k-points, 128-point k-mesh for the optics, 141 bands, k·p interpolation between the k-points): 1.7 min on 4 vCPUs (AMD EPYC)."]}}